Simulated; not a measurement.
{"formula": "Y5Mg4", "space_group": "P6_3/mcm", "property": "relaxed structure and formation energy", "method": {"name": "r²SCAN", "program": "dft", "known_error": "On alloys and other crystals with few anions or none in our tests, it missed measured formation enthalpies by 0.05 eV per atom and volumes by 1.5% on average. Its competing phases and elements may have used any of our builds. Put on one zero, their energies agreed within 0.13 meV per atom in nine of ten, but about one magnetic run in fifty ended in another state."}, "notes": ["A learned potential took the relaxation's first steps, and DFT finished it. No distortion of lower symmetry was looked for, except any that an order of spins or orbitals brings, so the crystal may be unstable against one.", "The hull is built from a list of measured and predicted phases of these elements, in the same method. Most of those were relaxed by a learned potential and then loosely by DFT, which in a few left the potential's cell as it was.", "In our tests the cohesive energies of 22 transition metals missed by 0.4 eV per atom on average, and a compound carries its elements' errors in proportion.", "The states at the Fermi level are averaged over about 0.1 eV.", "A label such as Y1 counts that element's sites, in the structure's order.", "The formation energy is relative to hcp Y (ferromagnetic in r²SCAN, unlike the real metal; the moments lower that metal by about 40 meV per Y atom) and hcp Mg.", "Our list of phases has no other structure of this formula, so none was compared."], "caution": "Some of these results are doubtful; see the notes after them.", "structure": {"cell": {"a": 9.483, "c": 6.71}, "sites": [["Y", "4d", "1/3", "2/3", 0], ["Y", "6g", 0.3112, 0, 0.25], ["Mg", "2b", 0, 0, 0], ["Mg", "6g", 0.648, 0, 0.25]], "relaxed_in": "r²SCAN", "before_relaxation": {"source": "a calculated one from the Alexandria database", "space_group": "P6_3/mcm", "cell": {"a": 9.419, "c": 6.732}, "sites": [["Y", "4d", "1/3", "2/3", 0], ["Y", "6g", 0.3173, 0, 0.25], ["Mg", "2b", 0, 0, 0], ["Mg", "6g", 0.6539, 0, 0.25]]}}, "values": {"formation_energy_eV_per_atom": -0.003, "energy_above_hull_meV_per_atom": 97, "cohesive_energy_eV_per_atom": 3.05, "band_gap_eV": 0.0, "states_at_fermi_level_per_eV_per_atom": 1.17, "unenhanced_sommerfeld_coefficient_mJ_per_K2_per_mol_of_atoms": 2.76, "density_g_per_cm3": 3.44, "volume_Å3_per_atom": 29.03, "magnetic_order": "antiferromagnetic", "kind_of_order_is_decided_in_this_method": false, "net_moment_μB_per_formula_unit": 0.0, "dimensions_of_bonding": 3, "is_polar": false, "nearest_neighbours_Å": {"Y–Mg": 3.16, "Mg–Mg": 3.36, "Y–Y": 3.36}, "neighbours": {"Y1": "8 Y (2 at 3.36 and 6 at 3.68 Å) and 6 Mg at 3.50 Å", "Y2": "7 Mg at 3.16 to 3.39 Å and 4 Y at 3.68 Å", "Mg1": "2 Mg at 3.36 Å and 6 Y at 3.39 Å", "Mg2": "9 Y at 3.16 to 3.50 Å"}, "lowest_mixture_of_other_formulas": [{"formula": "YMg", "space_group": "Pm-3m", "share_of_atoms": 0.889, "formation_energy_eV_per_atom": -0.112, "structure_is_from": "the Materials Project"}, {"formula": "Y", "share_of_atoms": 0.111}], "energy_above_that_mixture_meV_per_atom": 97}, "notes_on_the_results": {"notes": ["The magnetic order is undecided, since the lowest states are too close to rank with confidence. DFT often gives a metal weak moments that the real one lacks, so this one's may not be real.", "In its magnetic order, a distortion strains the crystal by up to 0.4% and shifts atoms by up to 0.02 Å, which is averaged out in the structure that is given."]}, "run_times": {"relaxation_and_ground_state": ["The learned potential PET-MAD, first guess at the structure, which DFT may not use (18 atoms): 15 s on 4 vCPUs (AMD EPYC).", "r²SCAN single point, 2 runs (18 atoms): 15 s (96 k-points, light settings) and 52 s (36 k-points, spin-polarised) on 4 vCPUs (Intel Xeon).", "r²SCAN single point, 14 runs (spin-polarised): from 11 s (18 atoms, 96 k-points, light settings) to 2.4 min (36 atoms, 144 k-points) on 16 vCPUs, summing to 16 min.", "r²SCAN relaxation, 6 runs (spin-polarised): from 58 s (18 atoms, 96 k-points, 6 steps) to 3.0 min (36 atoms, 40 k-points, 4 steps) on 16 vCPUs, summing to 12 min.", "r²SCAN single point with band energies (36 atoms, 144 k-points, bands at 78 k-points, spin-polarised): 6.0 min on 16 vCPUs (Intel Xeon).", "Together these used 9.0 vCPU-hours."]}}